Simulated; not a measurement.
{"formula": "Cs2KRh(CN)6", "space_group": "P2_1/c", "property": "Seebeck coefficient against doping and temperature", "of": {"carriers": "holes"}, "method": {"name": "Boltzmann equation at a constant relaxation time, on HSE06's bands with spin–orbit coupling, as our own script fitted them to its levels and r²SCAN's", "program": "The DFT code and BoltzTraP2 26.3.1", "known_error": "In our only tests with gaps over 1 eV in r²SCAN, on three oxides and TiCoSb, whose gaps reach 2.2 eV, it fell short of all 14 measured coefficients, typically by a third. Our checks add no k-points between the lines that a note describes, so a value can occasionally be off by several times what they show, above all where many bands cross near an edge, as in a supercell."}, "notes": ["Each mass is that of one parabolic band with as many holes and the same conductivity or Seebeck coefficient.", "The values without an axis are for grains of all orientations side by side. In so low a symmetry the axes are the conductivity's principal ones, which are found anew at each doping and temperature.", "While one sign of carrier conducts, the coefficient depends on how the relaxation time changes with energy, and not on its length. The second set of values has scattering in proportion to the density of states, which in doped crystals missed measurements by more, nearly always falling short, and sometimes had the wrong sign.", "Doping only moves the Fermi level in the static crystal's bands, which is crude at 10²¹ per cm³. Phonon drag and polarons are left out, and whether the crystal can be so doped or so heated isn't calculated.", "The remaining notes are on the crystal's structure and ground state.", "The gap in r²SCAN is typically 20 to 30% too narrow, by our tests."], "caution": "Some of these results are doubtful; see the notes after them.", "values": {"net_doping_per_cm3": [1e+18, 1e+19, 1e+20, 1e+21], "seebeck_coefficient_microvolt_per_K": {"300 K": [757, 559, 359, 151], "600 K": [788, 590, 391, 189], "900 K": [818, 620, 422, 223]}, "seebeck_coefficient_with_scattering_by_density_of_states_microvolt_per_K": {"300 K": [774, 576, 377, 174], "600 K": [807, 609, 410, 209], "900 K": [839, 640, 442, 243]}, "seebeck_coefficient_by_axis_microvolt_per_K": {"best conducting": {"300 K": [753, 555, 355, 147], "600 K": [782, 584, 385, 182], "900 K": [812, 613, 414, 215]}, "second": {"300 K": [763, 564, 365, 155], "600 K": [788, 589, 390, 187], "900 K": [817, 618, 420, 220]}, "third": {"300 K": [758, 559, 360, 152], "600 K": [800, 602, 403, 204], "900 K": [834, 635, 437, 239]}}, "conductivity_over_relaxation_time_1e18_per_ohm_m_s": {"300 K": [0.00039, 0.0039, 0.038, 0.34], "600 K": [0.00023, 0.0023, 0.022, 0.2], "900 K": [0.00017, 0.0017, 0.017, 0.15]}, "conductivity_over_relaxation_time_by_axis_1e18_per_ohm_m_s": {"best conducting": {"300 K": [0.00056, 0.0056, 0.056, 0.48], "600 K": [0.00032, 0.0032, 0.032, 0.28], "900 K": [0.00023, 0.0023, 0.023, 0.21]}, "second": {"300 K": [0.00035, 0.0035, 0.035, 0.31], "600 K": [0.00021, 0.0021, 0.021, 0.18], "900 K": [0.00015, 0.0015, 0.015, 0.14]}, "third": {"300 K": [0.00025, 0.0025, 0.025, 0.22], "600 K": [0.00016, 0.0016, 0.015, 0.14], "900 K": [0.00012, 0.0012, 0.012, 0.12]}}, "fermi_level_below_the_valence_band_top_eV": {"300 K": [-0.2, -0.14, -0.08, -0.01], "600 K": [-0.42, -0.3, -0.18, -0.06], "900 K": [-0.66, -0.48, -0.3, -0.11]}, "conductivity_mass_in_electron_masses": {"300 K": [72, 72, 73, 84], "600 K": [120, 120, 130, 140], "900 K": [170, 170, 170, 180]}, "seebeck_mass_in_electron_masses": {"300 K": [7.7, 7.7, 7.6, 6.1], "600 K": [4.9, 4.9, 4.8, 4.4], "900 K": [4.1, 4.1, 4.1, 3.9]}, "highest_power_factor_over_relaxation_time_1e10_W_per_m_K2_s": {"300 K": 0.85, "600 K": 0.72, "900 K": 0.77}, "doping_at_that_power_factor_per_cm3": {"300 K": 6e+20, "600 K": 9e+20, "900 K": 1e+21}, "seebeck_coefficient_at_that_power_factor_microvolt_per_K": {"300 K": 202, "600 K": 202, "900 K": 223}, "gap_of_these_bands_eV": 7.09}, "structure": {"cell": {"a": 7.743, "b": 8.266, "c": 13.511, "beta": 124.11}, "sites": [["Cs", "4e", 0.2218, 0.0742, 0.7473], ["K", "2a", 0, 0, 0], ["Rh", "2d", 0.5, 0, 0.5], ["C", "4e", 0.2539, 0.1312, 0.4653], ["C", "4e", 0.3272, 0.7021, 0.955], ["C", "4e", 0.41, 0.0261, 0.3299], ["N", "4e", 0.1084, 0.2056, 0.4426], ["N", "4e", 0.2241, 0.6824, 0.4276], ["N", "4e", 0.3589, 0.0448, 0.2317]], "relaxed_in": "r²SCAN", "starting_structure": "a calculated one from the Open Quantum Materials Database"}, "ground_state": {"method": "r²SCAN", "program": "dft", "energy_above_hull_meV_per_atom": 1, "magnetic_order": "none"}, "notes_on_the_results": {"notes": ["The holes are so heavy that they may hop rather than move in bands, which the calculation assumes.", "The bands are r²SCAN's, corrected by a fit to HSE06's own levels at 25 k-points. Near the edges the fit misses a point that is left out of it by about 2 meV, on average.", "The bands have a gap of 7.09 eV, against a gap of 5.78 eV in r²SCAN with spin–orbit coupling.", "Within 0.3 eV of their top, the valence bands have maxima at the zone-boundary point k = (0.5, 0.5, −0.5) (one valley), at the zone-boundary point k = (0.5, 0.5, −0.5) (one valley, 0.01 eV lower), at the zone-boundary point k = (0.5, 0.5, −0.5) (one valley, 0.13 eV lower), at the zone-boundary point k = (0.5, 0, 0) (one valley, 0.16 eV lower) and further off at other points. Here k is in the reciprocal axes of the conventional cell. Valleys with a barrier of under 15 meV between them count as one. Where two bands cross, the interpolation can make the crossing look like a valley.", "The sums count the calculated bands' states within 1.2 eV of the band edges, with BoltzTraP2's limit on the Fermi function's argument (fd._FD_XMAX) set to 60. For the second set, our script finds the mean squared velocity at each energy in bins of 0.005 meV, on up to eight randomly shifted k-meshes.", "BoltzTraP2 interpolated the bands from 164 k-points that symmetry leaves distinct, and misses further points near the edges by about 1 meV. The crystal's lattice planes lie up to 11.2 Å apart, so each k-point near a band edge was put on a line of 16 across the zone, at right angles to those planes. As a check, the sums were repeated with lines of half as many, and with a Fourier series that is smoother from one line to the next, each time with other random shifts. That changes the given tables of Seebeck coefficients and conductivities by 5% or less, with a coefficient's size taken as at least 86 μV/K and at most 500.", "The highest power factor is sought among the dopings of 10¹⁷ to 10²¹ per cm³ that give the coefficient the carriers' own sign, and leave the Fermi level within 0.5 eV of the gap. At 900 K it is still rising at one of those limits."]}, "run_times": {"this_property": ["r²SCAN+SOC single point with band energies, 3 runs (32 atoms, 18 k-points): from 24 s (bands at 4 k-points) to 92 s (bands at 28 k-points) on 16 vCPUs, summing to 2.6 min.", "Gaussian-process model of a hybrid's correction to the bands, 3 runs: 1 s each on 4 vCPUs (Intel Xeon), summing to 3 s.", "HSE06+SOC single point with band energies, 3 runs (32 atoms, 6 k-points, light settings): from 90 s (bands at 3 k-points) to 3.3 min (bands at 9 k-points) on 32 vCPUs (Intel Xeon), summing to 7.6 min.", "r²SCAN+SOC single point with band energies, 3 runs (32 atoms, 18 k-points): from 3.2 min (bands at 50 k-points) to 3.7 min (bands at 49 k-points) on 16 vCPUs (Intel Xeon), summing to 10 min.", "BoltzTraP2, band interpolation and Boltzmann transport, 3 runs (32 atoms, 32 bands): from 20 s (84 irreducible k-points) to 23 s (164 irreducible k-points) on 4 vCPUs (AMD EPYC), summing to 65 s.", "BoltzTraP2, band interpolation and search for valleys (32 atoms, 32 bands, 22 irreducible k-points): 2 s on 4 vCPUs (AMD EPYC).", "Together these used 7.6 vCPU-hours."]}}